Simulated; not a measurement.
{"formula": "ZnAlON", "space_group": "Pmc2_1", "property": "point defect", "of": {"defect": "O vacancy"}, "method": {"name": "HSE06 supercell at one k-point, with the atoms held where r²SCAN left them after a search in PBEsol, and corrected for its size", "program": "VASP 6.6.1, with our DFT code for the band gap and the permittivities, and pydefect 0.10.1 for the correction", "known_error": "Seven anion vacancies' levels were 0.5 eV from measured ones on average."}, "notes": ["Charges from +2 to 0 were calculated, in a supercell of 64 atoms whose images lie 9.8 Å apart. There, at one mean-value k-point, away from Γ, VASP relaxed seven defect structures with PBEsol, and then, with r²SCAN, the best at each charge that the defect held. A relaxation stops, often at its first step in the second functional, once it is predicted to gain under 4 meV more in the first or 8 meV in the second, and that gain is counted. One that runs out of steps may have up to 50 meV left. The size correction (after Kumagai and Oba) uses a static permittivity of 8.4 to 10.0 by axis.", "The remaining notes are on the crystal's structure and ground state.", "The gap of an oxide of Zn, Cd, In or tetravalent Sn in r²SCAN is often half the real one."], "caution": "Some of these results are doubtful; see the notes after them.", "structure": {"cell": {"a": 3.146, "b": 5.514, "c": 5.084}, "sites": [["Zn", "2a", 0, 0.1504, 0], ["Al", "2b", 0.5, 0.3352, 0.4872], ["O", "2b", 0.5, 0.3609, 0.8456], ["N", "2a", 0, 0.1899, 0.3849]], "relaxed_in": "r²SCAN", "starting_structure": "a calculated one from the Open Quantum Materials Database"}, "values": {"host_band_gap_eV": 3.44, "stable_charges": [2, 0], "further_charges_may_be_stable": true, "transition_levels": [{"charges": "+2/0", "above_valence_band_eV": 1.36, "below_conduction_band_eV": 2.08}]}, "ground_state": {"method": "r²SCAN", "program": "our DFT code", "energy_above_hull_meV_per_atom": 0, "magnetic_order": "none"}, "notes_on_the_results": {"notes": ["VASP then ran HSE06 on three of the defect's structures and on the perfect cell, with the atoms held. Those are the states that were stable in r²SCAN or might become so, and the hybrid hasn't tested any other charge. The valence-band top is the perfect cell's highest level, moved by r²SCAN's step from its k-point to the true top, and the gap of 3.4 eV is HSE06's by our DFT code.", "As the Fermi level rises through the gap, the defect's charge goes from +2 to 0. (+2/0) lies 1.36 eV above the valence-band top and 2.08 eV below the conduction-band bottom. It takes more than one electron at once, but there the charge +1 lies 0.02 eV higher, so near that a negative U isn't shown. No negative state was found to be stable in the gap.", "Counting from the valence-band top, the study from r²SCAN's energies, in the same gap, has (+2/+1) at 1.44 eV; (+1/0) at 1.45 eV.", "At a charge of +2, its 2 nearest Al (at first 1.83 Å away) move about 0.4 Å outwards, and its 2 nearest Zn (at first 2.11 Å away) move about 0.3 Å outwards. At a charge of 0, its 2 nearest Al (at first 1.83 Å away) move by under 0.05 Å on average, and its 2 nearest Zn (at first 2.11 Å away) move about 0.25 Å inwards.", "No run was made at a negative charge, since the search stops where PBEsol shows no level of the defect's own for more electrons, so such a state isn't ruled out.", "HSE06 often makes so wide a gap too narrow, by a few tenths of an eV or, in the widest, by over 2 eV, so levels may lie further from one edge or both than is given, and one just inside the true gap may be missed."]}, "run_times": {"this_property": ["Our DFT code, r²SCAN single point (8 atoms, 108 k-points): 6 s on 4 vCPUs (AMD EPYC).", "Our DFT code, HSE06 single point with band energies (8 atoms, 108 k-points, bands at 4 k-points): 34 s on 16 vCPUs (AMD EPYC).", "Our DFT code, r²SCAN single point with band energies (8 atoms, 250 k-points, bands at 4 k-points): 9 s on 4 vCPUs (AMD EPYC).", "Our DFT code, r²SCAN DFPT Γ-point phonons, permittivity and Born charges with their ground state (8 atoms, 168 k-points, further k-points of its own for the field's response): 18 s on 16 vCPUs (AMD EPYC).", "pydefect, finite-size charge corrections, 8 runs: 2 to 3 s each on 4 vCPUs (AMD EPYC), summing to 22 s.", "Its runs, timed or not, include those on the perfect crystal, and the semilocal search for the defect's structures."]}}